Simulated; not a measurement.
{"formula": "ZrSi", "space_group": "Pnma", "property": "relaxed structure and ground state", "method": {"name": "HSEsol", "program": "dft", "in_general": "The crystal is relaxed with density functional theory in a plane-wave PAW code, using HSEsol, a hybrid of PBEsol with a quarter of exact exchange at short range, with spin. DFT starts from a learned potential's guess (PET-MAD or PET-OMat) where that lies near the starting structure, and from the starting structure too where the guess goes far. A few collinear magnetic orders are tried wherever a moment survives, and the relaxation keeps the starting symmetry unless such an order lowers it. All this is at 0 K, for perfectly ordered crystals, without zero-point energy, spin–orbit coupling, a Hubbard U or long-range dispersion forces. Here r²SCAN relaxes each crystal first and searches its magnetic orders. HSEsol then relaxes it again on a coarser k-mesh, and its energy is corrected to the usual mesh by the change that r²SCAN shows between the two. In HSE06, where we tested it, that leaves an error of about 2 meV per atom in an insulator, and up to 20 in a metal. Where both functionals give a crystal no moments and a gap of over 0.15 eV, and r²SCAN shows that the coarser mesh displaces its structure, that is corrected in the same way.", "caveats": ["HSEsol keeps HSE06's screening length, which HSE06's authors chose partly by its agreement with 13 solids' measured band gaps."]}, "notes": ["HSEsol began from r²SCAN's result, and ran on a coarser k-mesh. Its energy is corrected to the usual mesh by the change that r²SCAN shows between the two, which in a metal leaves it uncertain by 5 to 20 meV per atom."], "structure": {"cell": {"a": 6.931, "b": 3.769, "c": 5.263}, "sites": [["Zr", "4c", 0.1764, 0.25, 0.1258], ["Si", "4c", 0.0424, 0.25, 0.6385]], "relaxed_in": "HSEsol", "starting_structure": "a calculated one from the Materials Project", "before_relaxation": {"space_group": "Pnma", "cell": {"a": 7.007, "b": 3.793, "c": 5.317}, "sites": [["Zr", "4c", 0.1752, 0.25, 0.1246], ["Si", "4c", 0.0427, 0.25, 0.6369]]}}, "values": {"volume_Å3_per_atom": 17.19, "density_g_per_cm3": 5.76, "formation_energy_eV_per_atom": -1.079, "band_gap_eV": 0.0, "magnetic_order": "none"}, "notes_on_the_results": {"notes": ["Relaxed ZrSi: space group Pnma, 8 atoms in the primitive cell, 17.19 Å³ per atom, 5.76 g/cm³", "Neighbours: Zr has 7 Si at 2.71 to 2.89 Å and 6 Zr (2 at 3.36 and 4 at 3.39 Å). Si has 2 Si at 2.45 Å (100° apart) and 7 Zr at 2.71 to 2.89 Å.", "Formation energy: −1.079 eV per atom, from ω-Zr (space group P6/mmm; HSEsol puts this form 12 meV per atom lower than hcp Zr) and Si (space group Fd-3m).", "Magnetism: no moments. No lower state with moments came from a search in r²SCAN.", "r²SCAN had relaxed the crystal to 17.66 Å³ per atom.", "Band gap (HSEsol): none, so it is a metal."]}, "run_times": {"this_calculation": ["r²SCAN single point, 7 runs (8 atoms): from 4 s (224 k-points, light settings) to 9 s (630 k-points) on 4 vCPUs (AMD EPYC), summing to 43 s.", "r²SCAN relaxation (8 atoms, 280 k-points, 5 steps): 5 s on 16 vCPUs (AMD EPYC).", "HSEsol relaxation (8 atoms, 108 k-points, 6 steps): 2.1 min on 16 vCPUs (AMD EPYC).", "Together these used 38 vCPU-minutes."]}}